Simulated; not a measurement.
{"formula": "HgReO4", "space_group": "P2_1/c", "property": "band gap under pressure", "method": {"name": "r²SCAN+rVV10, from cells of slightly less and more volume with the shape and atoms relaxed, at 0 K", "program": "dft", "known_error": "In our tests of r²SCAN on nine mostly stiff crystals without moments, the gap's dE/d ln V was on average 1.0 eV from the measured one and its dE/dP 7 meV per GPa, though a soft crystal's error per GPa can be many times that."}, "notes": ["Its molecules, chains or layers are only weakly bound to one another, so the modulus, and any slope per GPa, is rough.", "The slopes leave out spin–orbit coupling, which can change them.", "The remaining notes are on the crystal's structure and ground state.", "The gap in r²SCAN+rVV10 is typically 20 to 30% too narrow, by our tests."], "values": {"gap_slope_with_pressure_meV_per_GPa": -113, "gap_slope_with_log_volume_eV": 2.78, "least_direct_gap_slope_with_log_volume_eV": 2.78, "hydrostatic_bulk_modulus_GPa": 24.7}, "structure": {"cell": {"a": 5.577, "b": 4.962, "c": 14.987, "beta": 108.65}, "sites": [["Hg", "4e", 0.1059, 0.1732, 0.0623], ["Re", "4e", 0.3595, 0.1482, 0.3438], ["O", "4e", 0.1662, 0.0702, 0.2318], ["O", "4e", 0.2319, 0.0198, 0.4259], ["O", "4e", 0.3369, 0.5196, 0.1388], ["O", "4e", 0.3884, 0.0083, 0.8591]], "relaxed_in": "r²SCAN+rVV10", "starting_structure": "a calculated one from the Materials Project"}, "ground_state": {"method": "r²SCAN+rVV10", "program": "dft", "energy_above_hull_meV_per_atom": 0, "band_gap_eV": 2.94, "band_gap_with_spin_orbit_eV": 2.91, "magnetic_order": "none"}, "notes_on_the_results": {"notes": ["With 2% less and more volume (steps of 0.02 in ln V), and the shape and atoms relaxed, the pressure changes by +0.53 and −0.46 GPa, which is a bulk modulus of 24.7 GPa. Each 1% of volume changes a by 0.43%, b by 0.47% and c by 0.20%, and the angles too.", "The r²SCAN+rVV10 gap changes by −55 meV when squeezed and by +57 meV when stretched, so dE/d ln V is 2.78 eV and dE/dP is −112.5 meV per GPa.", "The gap stays direct, so the least direct gap has nearly the same slope."]}, "run_times": {"this_property": ["r²SCAN+rVV10 relaxation in a fixed cell, 7 runs (24 atoms, 100 k-points): from 15 s (1 step) to 39 s (6 steps) on 16 vCPUs (AMD EPYC), summing to 3.5 min.", "r²SCAN+rVV10 single point with band energies, 3 runs (24 atoms, 24 k-points): from 13 s (bands at 50 k-points) to 14 s (bands at 56 k-points) on 16 vCPUs (AMD EPYC), summing to 40 s.", "Together these used 66 vCPU-minutes."]}}